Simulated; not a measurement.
{"formula": "UPH", "space_group": "P-6m2", "property": "orbital make-up of the electronic states", "method": {"name": "r²SCAN, with Löwdin's projections of the states", "program": "our DFT code", "known_error": "In our tests on 61 crystals, our DFT code and VASP agreed within 0.05 eV on a centre and 1 point on a share nine times in ten, but another choice of orbitals often changes a share by 10 to 60% of itself, and typically moves a centre by 0.1 eV, or by 0.3 for an early metal's d and 0.7 for a metal's p."}, "notes": ["Our DFT code projects the states on free atoms' orbitals, made orthogonal by Löwdin's method, and our own script averages over energy, so counts and shares are approximate.", "A shell's centre is the mean energy of the middle 80% of its filled states, over all its element's atoms, and its marks are the means around their 10% and 90% points. Its count includes its share of the bonds, so a formally empty shell has one too.", "Energies are from the Fermi level, and states are counted down to −12 eV, or −17 for U 6d and P 3p. A shell may have gaps between its marks, so its centre is a mean and needn't be a level. Weight in a distant band can pull a mark far out, and the centre too.", "In reality the 5f states of U are much changed by spin–orbit coupling and by correlation, which are left out, so their figures are only a rough guide.", "Densities of states are of both spins, and are converged to about 5%, except beside narrow peaks and in dips. Those at the Fermi level are averaged over about 0.1 eV, so beside a steep edge they take in its tail.", "The rest of the states lies in shells that aren't named, such as most elements' outer s, or in no orbital, as between the atoms. Most metals' empty p shells aren't projected on, so their neighbours' counts and shares take in part of that weight.", "The d shell of U is wide enough to take in part of the neighbours' states, so its weight in the filled states and at the Fermi level can be too high.", "The remaining notes are on the crystal's structure and ground state.", "A partly filled 5f shell has several states in r²SCAN, and a calculation can end in one that is up to 0.1 eV per atom above the lowest, with another gap and another ranking of the magnetic orders. In our tests, r²SCAN's volumes for metals with moments on uranium ran from 4% too small to 7% too large.", "DFT can miss strong correlation in the 5f bands of uranium, so the real states at the Fermi level may be quite different.", "r²SCAN can give a metal moments that are too large, or that the real one lacks, and can choose the wrong order."], "caution": "The crystal's structure or ground state is in some doubt; see the notes after the results.", "structure": {"cell": {"a": 3.849, "c": 3.73}, "sites": [["U", "1a", 0, 0, 0], ["P", "1d", "1/3", "2/3", 0.5], ["H", "1e", "2/3", "1/3", 0]], "relaxed_in": "r²SCAN", "starting_structure": "a calculated one, made by putting other elements into a structure from the Materials Project or the Crystallography Open Database and relaxing it with the learned potential PET-OMat"}, "values": {"filled_shells": {"U 6d": {"electrons_per_atom": 2.6, "centre_eV": null, "lower_mark_eV": null, "upper_mark_eV": -1.7}, "U 5f": {"electrons_per_atom": 2.8, "centre_eV": -1.02, "lower_mark_eV": -2.7, "upper_mark_eV": -0.3}, "P 3p": {"electrons_per_atom": 3.5, "centre_eV": -2.32, "lower_mark_eV": -4.2, "upper_mark_eV": -1.4}, "H 1s": {"electrons_per_atom": 1.0, "centre_eV": -4.16, "lower_mark_eV": -5.3, "upper_mark_eV": -2.3}}, "states_at_the_fermi_level_per_eV_per_atom": 0.06, "mean_states_per_eV_per_atom_in_ranges_from_the_fermi_level": {"−1.5 to 0 eV": 0.55, "−0.3 to 0 eV": 0.22, "0 to 0.3 eV": 0.36, "0 to 1.5 eV": 1.2}, "shares_at_the_fermi_level_percent": {"U 5f": 79, "U 6d": 14, "P 3p": 4, "H 1s": 1, "the rest": 2}, "states_at_the_fermi_level_per_eV_per_atom_of_its_element": {"U 6d": 0.025, "U 5f": 0.14, "P 3p": 0.007, "H 1s": 0.002}}, "ground_state": {"method": "r²SCAN", "program": "our DFT code", "energy_above_hull_meV_per_atom": 63, "magnetic_order": "ferromagnetic"}, "notes_on_the_results": {"notes": ["Part of U 6d lies far down, among the s bands, which pull its lower mark down to −9.0 eV, and can pull its centre too, which comes out at −3.70 eV, so neither is given as a value.", "Within 1.5 eV of the Fermi level the density of states, per eV and atom and averaged over about 0.1 eV, is highest (3.23) at the upper end of that range. Within 1.5 eV of the Fermi level it is lowest (0.054) at −0.05 eV.", "The remaining notes are on the crystal's structure and ground state.", "The crystal lies 63 meV per atom above another structure of this formula, one built by analogy with a form of CePH, in space group P6_3/mmc.", "The ground state's moments on uranium are the spins alone, without the orbital moments that spin–orbit coupling brings. The real moments on uranium, and their order, may be quite different, and in many such metals they vanish.", "Spin–orbit coupling takes the ground state's density of states at the Fermi level from 0.06 to 0.19 per eV per atom."]}, "run_times": {"this_property": ["Our DFT code, r²SCAN single point with density of states (3 atoms, 1,210 k-points, 7,200-point k-mesh for the density of states, spin-polarised): 57 s on 4 vCPUs (Intel Xeon)."]}}